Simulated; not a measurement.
{"formula": "LaPd2Au4", "space_group": "I4/mmm", "property": "optical response and colour of a metal", "method": {"name": "r²SCAN", "program": "dft", "known_error": "In our tests on 21 metals, its reflectance near 633 nm missed the measured one by 4 percentage points in the median, but by 19 to 28 in copper, TiN and AuAl₂, and in an earlier test by 38 in VN."}, "notes": ["The spectrum is that of independent particles, without local fields or spin–orbit coupling. The free electrons' damping isn't calculated, but taken as 0.1 eV. The transitions between bands are smeared by 0.1 eV, and their lifetimes, which would smooth peaks and dips, are left out.", "A reflectance is a flat surface's at normal incidence, and the colour is that of its mirror reflection in daylight. They and ε are means over polarisations. The film is free-standing and has that mean ε, and the sunlight is AM1.5G. The sphere is far smaller than the wavelength, and a value for a range is a mean over photon energy.", "r²SCAN puts the filled d bands of Au too high, so any transitions from them begin too low, in a true metal by some tenths of an eV. r²SCAN misplaces the f levels of La, so the transitions from or to them are unreliable.", "The lowest plasmon is taken as the first energy at which ε₁ rises through zero with an ε₂ under 2, or under 5 if that zero is sharp. The strongest peak of energy loss can lie far higher. Over 8 eV ε₁ often grazes zero, so the plasmon can be many eV wide, and another zero could have counted. Its energy hasn't been tested against measurement."], "structure": {"cell": {"a": 7.025, "c": 5.438}, "sites": [["La", "2a", 0, 0, 0], ["Pd", "4d", 0, 0.5, 0.25], ["Au", "8h", 0.3028, 0.3028, 0]], "relaxed_in": "r²SCAN", "starting_structure": "a calculated one from the Alexandria database"}, "values": {"unscreened_plasma_energy_of_free_electrons_eV": 4.35, "least_unscreened_plasma_energy_over_polarisations_eV": 2.95, "polarisation_of_plasmon_and_onset": "across c", "lowest_plasmon_eV": 21.87, "interband_onset_eV": null, "reflectance_percent": {"450 nm": 47, "550 nm": 50, "633 nm": 56, "650 nm": 58}, "permittivity_at_633_nm": {"ε1": -4.5, "ε2": 15}, "interband_ε2": {"0.5 eV": 17, "0.75 eV": 39, "1 eV": 46, "1.25 eV": 39, "1.5 eV": 26, "2 eV": 15, "3 eV": 11, "5 eV": 7.2}, "plasmonic_quality_−ε1/ε2_at_633_nm": 0.3, "colour_CIELAB": {"L*": 77, "a*": 3, "b*": 4, "C*": 5}, "sunlight_absorbed_by_an_opaque_piece_percent": 41, "daylight_through_a_10_nm_film_percent": 31, "width_of_hyperbolic_range_eV": 0.0, "absorption_of_a_small_sphere_in_water_um2_per_um3": {"400 to 700 nm": 19, "700 to 1350 nm": 4.5}, "mean_interband_ε2_from_800_to_2500_nm": 36}, "ground_state": {"method": "r²SCAN", "program": "dft", "energy_above_hull_meV_per_atom": 33, "magnetic_order": "none"}, "notes_on_the_results": {"notes": ["The free electrons' plasma energy is 4.35 eV (4.9 across c and 2.9 along c). The plasmon is given for light polarised across c, where the crystal conducts best. That polarisation's ε₁ first rises through zero at 0.67 eV, but with an ε₂ of 45 that is too damped to count as a plasmon. The lowest zero that is sharp, or has little loss, is the plasmon at 21.87 eV.", "Up to 8 eV, the mean ε₂ of the transitions between bands has a local peak of 46 at 1.0 eV. For light polarised across c, the ε₂ of the transitions between bands is already over 1 at 0.3 eV, the lowest energy that is looked at, so no onset is given. A clear window, in which it stays under 1 just above the plasmon, is looked for only where the plasmon lies under 5 eV.", "The absorption of a small sphere of it in water has no strong, clear peak between 0.5 and 5 eV, but rises to 61 μm² per μm³ by 5 eV. The sphere's plasmon needs ε₁ near −3.5 and a small ε₂.", "From 2.88 eV to 3.73 eV, ε₁ is negative for one polarisation and positive for another, and that is the widest of several such stretches. But to count as hyperbolic it has to be larger in size than ε₂ in both, and no such range is 0.05 eV wide. Within that stretch it comes nearest at 3.17 eV, where ε is 1.5 + 10i across c and −2.1 + 15i along c."]}, "run_times": {"this_property": ["r²SCAN single point with independent-particle optics (7 atoms, 8×8×8 k-mesh, 126 bands, k·p interpolation between the k-points): 87 s on 4 vCPUs (AMD EPYC)."]}}